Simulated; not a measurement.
{"formula": "Li3Co2GaO6", "space_group": "P-3m1", "property": "orbital make-up of the electronic states", "method": {"name": "r²SCAN+U (U = 2.3 eV on Co), with Löwdin's projections of the states", "program": "our DFT code", "known_error": "In our tests on eleven compounds of Cr to Ni, VASP's U, which acts on other orbitals than our DFT code's, gave the d states 1 to 9 points more of the valence edge, in one made the lowest empty state another band's, and moved the d states' centre up by up to 0.4 eV and the anion's p down by up to 0.6 in the five where those were compared, while another choice of orbitals often changes a share by 10 to 60% of itself."}, "notes": ["Our DFT code projects the states on free atoms' orbitals, made orthogonal by Löwdin's method, and our own script averages over energy, so counts and shares are approximate.", "A shell's centre is the mean energy of the middle 80% of its filled states, over all its element's atoms, and its marks are the means around their 10% and 90% points. Its count includes its share of the bonds, so a formally empty shell has one too.", "What a shell has below the lowest energy that is counted, as in the 2s bands of N, O and F, is left out, so its count can be short.", "Energies are from the valence-band top, and states are counted down to −12 eV, or −17 for Ga 4s. A shell may have gaps between its marks, so its centre is a mean and needn't be a level. Weight in a distant band can pull a mark far out, and the centre too.", "The U lowers the filled states of the shell that it acts on and raises the empty ones, so these figures depend on its size.", "The shares of the highest filled and the lowest empty state are means over any states that are degenerate with them. Those within 0.3 eV can differ, since a flatter band nearby can outweigh that state.", "The rest of the states lies in shells that aren't named, such as most elements' outer s, or in no orbital, as between the atoms. Most metals' empty p shells aren't projected on, so their neighbours' counts and shares take in part of that weight.", "The remaining notes are on the crystal's structure and ground state.", "In a compound of low-spin Fe, Co or Ni without moments, the gap in r²SCAN+U can be too wide as well as too narrow."], "values": {"filled_shells": {"Co 3d": {"electrons_per_atom": 7.2, "centre_eV": -1.98, "lower_mark_eV": -5.0, "upper_mark_eV": -0.4}, "Ga 4s": {"electrons_per_atom": 0.5, "centre_eV": -6.15, "lower_mark_eV": -6.6, "upper_mark_eV": -4.6}, "Ga 4p": {"electrons_per_atom": 0.7, "centre_eV": -4.2, "lower_mark_eV": -5.8, "upper_mark_eV": -2.3}, "O 2p": {"electrons_per_atom": 5.1, "centre_eV": -3.13, "lower_mark_eV": -5.6, "upper_mark_eV": -0.9}}, "shares_within_0.3_eV_of_the_valence_band_top_percent": {"Co 3d": 56, "O 2p": 42, "the rest": 2}, "shares_within_0.3_eV_of_the_conduction_band_bottom_percent": {"Co 3d": 70, "O 2p": 23, "the rest": 7}, "shares_of_the_highest_filled_state_percent": {"Co 3d": 52, "O 2p": 46, "the rest": 2}, "shares_of_the_lowest_empty_state_percent": {"Co 3d": 72, "O 2p": 18, "the rest": 10}}, "structure": {"cell": {"a": 2.843, "c": 14.112}, "sites": [["Li", "1a", 0, 0, 0], ["Li", "2d", "1/3", "2/3", 0.3284], ["Co", "2d", "1/3", "2/3", 0.8358], ["Ga", "1b", 0, 0, 0.5], ["O", "2c", 0, 0, 0.2359], ["O", "2d", "1/3", "2/3", 0.0926], ["O", "2d", "1/3", "2/3", 0.5778]], "relaxed_in": "r²SCAN+U (U = 2.3 eV on Co)", "starting_structure": "a calculated one, made by putting other elements into a structure from the Materials Project or the Crystallography Open Database and relaxing it with the learned potential PET-OMat"}, "ground_state": {"method": "r²SCAN+U", "program": "our DFT code", "energy_above_hull_meV_per_atom": 19, "magnetic_order": "none"}, "run_times": {"this_property": ["Our DFT code, r²SCAN+U single point with density of states (12 atoms, 300 k-points, 1,936-point k-mesh for the density of states): 13 s on 16 vCPUs (Intel Xeon)."]}}